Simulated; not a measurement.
{"formula": "CuIn2GeO6", "space_group": "P1", "property": "relaxed structure and formation energy", "method": {"name": "r²SCAN+U (U = 3 eV on Cu)", "program": "dft", "known_error": "On oxides, oxysalts and halides of mono- and divalent Cu in our tests, each left out of the fit of its elements' energies, it missed measured formation enthalpies by 0.02 eV per atom on average. Its competing phases and elements may have used any of our builds. Put on one zero, their energies agreed within 0.13 meV per atom in nine of ten, but about one magnetic run in fifty ended in another state."}, "notes": ["A learned potential took the relaxation's first steps, and DFT finished it. No distortion of lower symmetry was looked for, except any that an order of spins or orbitals brings, so the crystal may be unstable against one.", "The hull is built from a list of measured and predicted phases of these elements, in the same method. Most of those were relaxed by a learned potential and then loosely by DFT, which in a few left the potential's cell as it was.", "The energies of the metals with a U, and of O₂, F₂ and Cl₂, each have a shift that is fitted to measured formation enthalpies.", "A label such as In1 counts that element's sites, in the structure's order.", "Our list of phases has no other structure of this formula, so none was compared.", "Its gap is called direct or indirect in the zone of the magnetic cell, which is twice as large as the crystal's primitive cell and folds its bands.", "In our tests on ten oxides and oxychlorides of divalent Cu, the gap in r²SCAN with a U missed measured ones by 0.4 eV on average, and was from 1.0 too narrow to 0.4 too wide.", "r²SCAN+U can choose the wrong magnetic order, or give one to a crystal that really has none."], "caution": "Some of these results are doubtful; see the notes after them.", "structure": {"cell": {"a": 5.149, "b": 5.296, "c": 5.415, "alpha": 62.66, "beta": 89.82, "gamma": 61.66}, "sites": [["Cu", "1a", 0, 0, 0], ["In", "1a", 0.2155, 0.5556, 0.6475], ["In", "1a", 0.7306, 0.5435, 0.1621], ["Ge", "1a", 0.5088, 0.9765, 0.5246], ["O", "1a", 0.1525, 0.0699, 0.3098], ["O", "1a", 0.2992, 0.0693, 0.8022], ["O", "1a", 0.4226, 0.4089, 0.3389], ["O", "1a", 0.6125, 0.527, 0.7816], ["O", "1a", 0.7796, 0.8286, 0.3127], ["O", "1a", 0.8833, 0.8161, 0.8081]], "relaxed_in": "r²SCAN+U (U = 3 eV on Cu)", "before_relaxation": {"source": "a calculated one from the Alexandria database", "space_group": "P1", "cell": {"a": 5.215, "b": 5.369, "c": 5.49, "alpha": 62.9, "beta": 89.81, "gamma": 61.88}, "sites": [["Cu", "1a", 0, 0, 0], ["In", "1a", 0.2123, 0.558, 0.6452], ["In", "1a", 0.7295, 0.5421, 0.162], ["Ge", "1a", 0.5067, 0.9763, 0.5256], ["O", "1a", 0.1489, 0.0688, 0.3129], ["O", "1a", 0.2982, 0.0708, 0.8054], ["O", "1a", 0.4247, 0.4046, 0.3432], ["O", "1a", 0.6091, 0.5292, 0.7818], ["O", "1a", 0.78, 0.8247, 0.3152], ["O", "1a", 0.8848, 0.8124, 0.8132]]}}, "values": {"formation_energy_eV_per_atom": -1.646, "energy_above_hull_meV_per_atom": 66, "band_gap_eV": 2.07, "gap_is_direct": false, "least_direct_gap_eV": 2.1, "density_g_per_cm3": 6.91, "volume_Å3_per_atom": 11.1, "magnetic_order": "antiferromagnetic", "kind_of_order_is_decided_in_this_method": true, "net_moment_μB_per_formula_unit": 0.0, "dimensions_of_bonding": 3, "is_polar": true, "nearest_neighbours_Å": {"Ge–O": 1.84, "Cu–O": 1.95, "In–O": 2.08}, "neighbours": {"Cu": "6 O (5 at 1.95 to 2.21 and 1 at 2.49 Å) [CuO₆ octahedron, uneven bonds, angles 79 to 103°]", "In1 and In2": "6 O at 2.08 to 2.38 Å [InO₆ octahedron, uneven bonds, angles 69 to 112°]", "Ge": "6 O at 1.84 to 2.02 Å [GeO₆ octahedron, angles 81 to 97°]", "O1, O4 and O5": "1 Ge at 1.89 to 1.91 Å, 1 Cu at 2.10 to 2.21 Å and 2 In at 2.08 to 2.34 Å", "O2": "1 Cu at 1.95 Å, 1 Ge at 1.96 Å and 2 In at 2.12 and 2.38 Å", "O3": "1 Ge at 1.84 Å, 2 In at 2.09 and 2.22 Å and 1 Cu at 2.49 Å", "O6": "1 Cu at 1.97 Å, 1 Ge at 2.02 Å and 2 In at 2.11 and 2.21 Å"}, "shortest_distances_of_other_pairs_Å": {"In–Ge": 2.96, "Cu–In": 3.0, "Cu–Ge": 3.67, "In–In": 3.67}, "lowest_mixture_of_other_formulas": [{"formula": "In2Ge2O7", "space_group": "Fd-3m", "share_of_atoms": 0.55, "formation_energy_eV_per_atom": -1.935, "structure_is_from": "the Materials Project"}, {"formula": "In2O3", "space_group": "Ia-3", "share_of_atoms": 0.25, "formation_energy_eV_per_atom": -1.94, "structure_is_from": "the Materials Project"}, {"formula": "CuO", "space_group": "C2/c", "share_of_atoms": 0.2, "formation_energy_eV_per_atom": -0.813, "structure_is_from": "the Materials Project"}], "energy_above_that_mixture_meV_per_atom": 66}, "notes_on_the_results": {"notes": ["The lowest orders that were compared lie within 1 meV per magnetic atom of each other, so in this method the crystal would order only below about 10 K, if at all, unless other pairs of spins couple more strongly.", "Through its 6 O, Cu shares a face with 1 In, edges with 3 In, and corners with 3 In and 6 Ge. Through its 6 O, In1 shares a face with 1 Cu, edges with 3 Ge, and corners with 3 Cu and 6 In (In–O–In 115 to 128°). Through its 6 O, In2 shares a face with 1 Ge, edges with 3 Cu, and corners with 6 In (In–O–In 115 to 128°) and 3 Ge. Through its 6 O, Ge shares a face with 1 In, edges with 3 In, and corners with 6 Cu and 3 In.", "The formation energy is relative to Cu's fitted energy, tetragonal In, diamond Ge and O₂'s fitted energy.", "The In₂Ge₂O₇ in the mixture lies 4 meV per atom below a measured form, which is in space group C2/m (COD 8100988).", "Occupations of the d shells' natural orbitals, out of 1 for each spin, with U = 3 eV on Cu: Cu, majority 1.00 × 3, 0.99 × 2 and minority 1.00 × 3, 0.99, 0.31.", "The electrons with a U may settle in several states, and this is the lowest that a search found in this cell."]}, "run_times": {"relaxation_and_ground_state": ["The learned potential PET-MAD, first guess at the structure, which DFT may not use (10 atoms): 14 s on 4 vCPUs (AMD EPYC).", "r²SCAN+U single point, 11 runs: from 14 s (10 atoms, 100 k-points, light settings) to 30 s (10 atoms, 100 k-points, spin-polarised) on 4 vCPUs (AMD EPYC), summing to 4.0 min.", "r²SCAN+U single point, 10 runs (spin-polarised): from 9 s (20 atoms, 40 k-points, light settings) to 34 s (20 atoms, 196 k-points) on 16 vCPUs (AMD EPYC), summing to 2.8 min.", "r²SCAN+U search for the lowest filling of the orbitals, 2 runs (spin-polarised, light settings): 17 s (10 atoms, 3×3×3 k-mesh) and 18 s (20 atoms, 12 k-points) on 4 vCPUs (AMD EPYC).", "r²SCAN+U relaxation (10 atoms, 100 k-points, spin-polarised, 6 steps): 20 s on 16 vCPUs (AMD EPYC).", "r²SCAN+U single point with band energies, 2 runs (20 atoms, 196 k-points, spin-polarised): 44 s (bands at 22 k-points) and 49 s (bands at 133 k-points) on 16 vCPUs (AMD EPYC).", "Together these used 94 vCPU-minutes."]}}